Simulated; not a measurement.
{"formula": "CsRb2Br3", "space_group": "P-3m1", "property": "refractive index and optical absorption", "method": {"name": "r²SCAN+rVV10 by independent particles, moved to HSE06's gap, without excitons, local fields, phonons or spin–orbit coupling", "program": "dft", "known_error": "In our tests on 54 crystals with direct gaps over 1.2 eV, it missed the refractive index measured below the gap by 3% on average, while Abbe numbers were about a quarter too high, and absorption near the edge was often only half the measured."}, "notes": ["The onsets rest on HSE06's gap, which is too narrow in such halides, and leave out excitons, which lower a real edge and so take back part of that error. In our tests on five, that gap lay from 1.5 eV under the measured edge of absorption to 0.3 above it.", "The remaining notes are on the crystal's structure and ground state.", "The gap of a halide in r²SCAN+rVV10 is typically 25 to 35% too narrow, by our tests."], "caution": "Some of these results are doubtful; see the notes after them.", "structure": {"cell": {"a": 4.917, "c": 12.129}, "sites": [["Cs", "1a", 0, 0, 0], ["Rb", "2d", "1/3", "2/3", 0.3403], ["Br", "1b", 0, 0, 0.5], ["Br", "2d", "1/3", "2/3", 0.8191]], "relaxed_in": "r²SCAN+rVV10", "starting_structure": "a calculated one from the Open Quantum Materials Database"}, "values": {"refractive_index_at_long_wavelengths": 1.61, "electronic_permittivity": 2.59, "refractive_index_at_589_nm": 1.63, "birefringence_at_long_wavelengths": 0.001, "birefringence_at_589_nm": 0.002, "abbe_number": 38, "onset_of_direct_absorption_at_1_per_μm_eV": 5.54, "onset_above_band_gap_eV": 0.02, "onset_of_direct_absorption_at_10_per_μm_eV": 6.37, "direct_absorption_at_589_nm_per_μm": 0, "efficiency_of_an_ideal_solar_cell_0.5_μm_thick_by_direct_absorption_percent": 0.0}, "ground_state": {"method": "r²SCAN+rVV10", "program": "dft", "energy_above_hull_meV_per_atom": 19, "magnetic_order": "none"}, "notes_on_the_results": {"notes": ["Every transition is moved up by 0.68 eV, which makes the least direct gap 5.52 eV, as in HSE06. That is also its band gap.", "The transition across r²SCAN+rVV10's least direct gap, at Γ, is allowed: its Kane energy 2|p|²/m is 6.65 eV, as a mean over polarisations (6.6 across c and 6.8 along c). That is summed over the 3 transitions within about 0.03 eV of the lowest.", "The polarisations' onsets lie close together: their spread, from where one reaches 1 per μm to where all do, is 0.01 eV.", "Up to 13 eV, the mean ε₂, smoothed by 0.1 eV, has peaks of 4.0 at 8.2 eV, 3.6 at 9.8 eV and 3.5 at 10.4 eV.", "Spin–orbit coupling, which is left out, narrows the least direct gap by 0.17 eV, and may move the onsets by as much."]}, "run_times": {"this_property": ["HSE06 single point with band energies (6 atoms, 36 k-points, bands at 3 k-points): 14 s on 16 vCPUs (AMD EPYC).", "r²SCAN+rVV10 single point with independent-particle optics (6 atoms, 72 k-points, 67 bands, k·p interpolation between the k-points): 29 s on 4 vCPUs (AMD EPYC).", "r²SCAN+rVV10 single point with independent-particle optics (6 atoms, 72 k-points, 1 k-point for the optics, 23 empty bands): 14 s on 4 vCPUs (AMD EPYC).", "Together these used 6.6 vCPU-minutes."]}}